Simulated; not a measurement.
{"formula": "Ti6N5", "space_group": "C2/m", "property": "surface energy and work function", "of": {"face": "(1 0 -1)", "termination": "Ti, with Ti4N5 at 0.10 Å beneath it as cut"}, "method": {"name": "r²SCAN on a slab", "program": "dft", "known_error": "In our r²SCAN tests, work functions were 0.2 eV too low on average and up to 0.7 (37 faces of 16 crystals), and five elements' mean surface energies within 21% of measurement; compounds' are untested."}, "notes": ["The surface stress is rough: in our test on one face of a metal, it went from 0.8 to 1.9 N/m with the mesh and the thickness.", "The cut breaks 44.8 Ti–Ti (2.92 to 3.13 Å) and 18.7 Ti–N (2.01 to 2.14 Å) bonds per nm², for the two new faces together.", "The slab is bare and stoichiometric. A learned potential (PET-OMat) chose its cut and starting positions, from which r²SCAN relaxed it. A reconstruction may have been missed, and no other thickness was tried."], "structure": {"cell": {"a": 5.183, "b": 8.963, "c": 5.183, "beta": 109.57}, "sites": [["Ti", "4i", 0.2375, 0, 0.7619], ["Ti", "8j", 0.2418, 0.1747, 0.2465], ["N", "2a", 0, 0, 0], ["N", "4g", 0, 0.3343, 0], ["N", "4h", 0, 0.1655, 0.5]], "relaxed_in": "r²SCAN", "starting_structure": "a calculated one, made by putting other elements into a structure from the Materials Project or the Crystallography Open Database and relaxing it with the learned potential PET-OMat", "slab": {"atoms": 55, "thickness_A": 10.6, "surface_cell": {"a": 5.98, "b": 8.96, "gamma": 90.0}}}, "values": {"surface_energy_J_per_m2": 1.69, "work_function_eV": 2.95, "tensile_surface_stress_averaged_over_directions_N_per_m": 4.2, "outer_atoms_move_out_from_slab_middle_A": {"Ti": -0.18}}, "ground_state": {"method": "r²SCAN", "program": "dft", "energy_above_hull_meV_per_atom": 0, "magnetic_order": "none"}, "run_times": {"this_property": ["The learned potential PET-OMat, first guess at the structure, which DFT may not use (11 atoms): 8 s on 4 vCPUs (AMD EPYC).", "The learned potential PET-OMat, screening and relaxations of candidate slabs, 3 runs (at most 112 atoms): from 36 s (1 face) to 3.6 min (17 faces) on 16 vCPUs (AMD EPYC), summing to 5.4 min.", "r²SCAN relaxation in a fixed cell, 2 runs (55 atoms, cell with vacuum, 5 steps): 4 s (35 k-points) and 4 s (30 k-points) on one H100 GPU.", "r²SCAN single point, 2 runs: 24 s (11 atoms, 2,170 k-points) and 50 s (55 atoms, 63 k-points, cell with vacuum) on 16 vCPUs (AMD EPYC).", "r²SCAN single point (11 atoms, 1,953 k-points): 5 s on one H100 GPU.", "r²SCAN single point (55 atoms, 70 k-points, cell with vacuum): 3.8 min on 4 vCPUs (Intel Xeon Platinum 8259CL).", "r²SCAN relaxation in a fixed cell (66 atoms, 35 k-points, cell with vacuum, 5 steps): 88 s on 16 vCPUs (AMD EPYC).", "r²SCAN single point, 2 runs: 64 s (22 atoms, 1,050 k-points) and 1.7 min (66 atoms, 70 k-points, cell with vacuum) on 16 vCPUs (AMD EPYC).", "Together these used 3.2 vCPU-hours and 12 s of an H100.", "These runs were for 3 cuts of its faces together."]}}